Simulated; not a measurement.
{"molecule": "GeMe(OH)3", "what": "The cross section and rate for the ionisation of trihydroxy(methyl)germane by electrons, with its polarisability, in the gas", "formula": "CH6GeO3", "ligands": {"Me": "methyl", "OH": "hydroxo"}, "about": "Each species is calculated as one molecule in vacuum, in its lowest form found. Molecules are chosen to fill series, and some have never been made.", "series": ["The ions of MMe(OH)3, in the gas", "The ions of Ge(OH)3X, in the gas", "The ions of GeMeX3, in the gas", "The ions of GeMe₄₋ₙ(OH)ₙ, in the gas", "The ions of GeMe(OH)ₙ, in the gas"], "method": {"structure": "The lowest form found of the neutral, a singlet, from starts that the learned potential OrbMol-v2 proposed. It was relaxed in ωB97X-D3(BJ), in PySCF.", "cross_section": "The binary-encounter-Bethe (BEB) model of Kim and Rudd (Phys. Rev. A 50, 3954), a formula with no fitted constant, on the binding and kinetic energies of Hartree–Fock orbitals from PySCF 2.15.1. Those are in def2-TZVP. The level with the largest share (93%) of the orbital that ωB97X-D3(BJ)'s ion lacks is moved to ωB97M-V's vertical ionisation energy, as is any that lies above that, and the others keep Hartree–Fock's energies, which are often too deep. The rates depend strongly on those levels, so they're rougher than the peak. It's the total over all the ions that a collision gives, but leaves out excitation followed by autoionisation. Orbitals of like energies are listed together. Atoms beyond Ne have that basis uncontracted, and SBKJC core potentials, after Huo and Kim (Chem. Phys. Lett. 319, 576). Ionisation from those cores is left out.", "on_G₀W₀'s_levels": "The same sum, on ωB97X-D3(BJ)'s orbitals in that basis, with their binding energies from PySCF's G₀W₀ (density-fitted, by analytic continuation), and with no level moved. Each estimates a band of the photoelectron spectrum, without spin–orbit coupling, though beyond about 20 eV a real band often breaks up into satellites. Levels that DFT puts deeper than 40 eV only keep DFT's energies, and are marked so. A level's make-up is Löwdin's, in the free atoms' orbitals.", "dipole_and_polarisability": "ωB97M-V without its VV10 term, in PySCF, with all electrons in x2c-TZVPPall and diffuse functions. The polarisability is the electronic part alone, from the dipole in small static fields."}, "checks_against_measurements": ["On 13 measured peak cross sections of main-group molecules (etchants, CO2 and halides of Si, Ga, Ge and Sn), BEB on Hartree–Fock's levels is off by a mean of 1.54 Å² (20.6%), and it misses the limits that were set beforehand (20% in values, 50% in their differences, and 85% of those with the right sign). Its mean signed error is -9.8%, and its largest is 3.71 Å². Its differences between related molecules are 38% off, and 10 of the 11 that are clearly not zero have the right sign. On those 13, BEB on G₀W₀'s levels is off by 22.7%, and misses the limits too. On 7 more (alcohols, oxides of nitrogen and C2H2), which are too few to judge, the two are off by 12.5% and 20.6%, or 16.1% and 19.5% with a rough value for SiMe4.", "The rates, and the cross sections away from the peak, aren't checked.", "On 240 measured photoelectron bands up to 20 eV, of 50 small closed-shell molecules with no metal (matched in order), G₀W₀ is off by a mean of 0.24 eV (1.6%) and at most 1.0 eV, which passes the limit of 3% that was set beforehand. On 58 measured first bands of closed shells, many with heavy atoms, G₀W₀ is off by a mean of 0.15 eV (1.3%) and at most 0.5 eV, which passes the limit of 3% that was set beforehand. Radicals' aren't checked.", "On 16 measured polarisabilities (of hydrides, halides, three metallocenes and OsO4), ωB97M-V is off by a mean of 0.31 Å³ (3.6%), which passes the limit of 6% that was set beforehand, as do its trends. It had no case like this one, so this counts as unchecked."], "vertical_ionisation_energy_eV": {"ωB97M-V": 11.0, "PBE0-D3(BJ)": 10.6, "r²SCAN-D4": 10.22, "B2GP-PLYP-D3(BJ)": 10.94, "CCSD(T)": 11.17}, "Hartree–Fock_orbitals_[binding_eV,kinetic_eV,electrons]": [[12.3, 45.2, 2, "moved to the ionisation energy"], [13.4, 61.6, 4], [14.5, 46.6, 2], [14.6, 53.9, 4], [15.6, 29.0, 4], [16.1, 55.2, 2], [18.4, 48.6, 4], [20.4, 38.6, 2], [26.2, 32.1, 2], [35.6, 72.9, 4], [36.5, 66.9, 2], [305.6, 435.9, 2], [559.3, 794.4, 6]], "BEB_cross_section_Å²": {"12 eV": 0.085, "15 eV": 0.533, "20 eV": 2.53, "30 eV": 6.03, "50 eV": 9.33, "70 eV": 10.4, "100 eV": 10.5, "200 eV": 8.8, "500 eV": 5.38, "1000 eV": 3.32}, "its_peak": {"eV": 88, "Å²": 10.6}, "BEB_rate_coefficient_for_Maxwellian_electrons_m³_per_s": {"kT = 2 eV": {"value": 9e-17, "with_the_methods'_highest_and_lowest_ionisation_energies": [8.5e-17, 1.2e-16]}, "kT = 3 eV": {"value": 1e-15, "with_the_methods'_highest_and_lowest_ionisation_energies": [9.9e-16, 1.2e-15]}, "kT = 5 eV": {"value": 8.9e-15, "with_the_methods'_highest_and_lowest_ionisation_energies": [8.7e-15, 9.7e-15]}, "kT = 10 eV": {"value": 5.8e-14, "with_the_methods'_highest_and_lowest_ionisation_energies": [5.7e-14, 6e-14]}}, "on_G₀W₀'s_levels": {"G₀W₀_levels_[binding_eV,kinetic_eV,electrons,make-up]": [[11.3, 54.9, 2, "72% O 2p, 22% C 2p"], [11.9, 62.8, 4, "99% O 2p"], [13.1, 56.4, 4, "89% O 2p"], [13.4, 39.7, 2, "38% O 2p, 34% C 2p"], [14.5, 56.6, 2, "78% O 2p"], [14.8, 28.6, 4, "56% C 2p, 35% H 1s"], [17.2, 49.1, 4, "69% O 2p"], [19.0, 38.2, 2, "54% O 2p, 21% Ge 4s"], [23.3, 32.8, 2, "50% C 2s, 34% H 1s"], [30.7, 73.6, 4, "74% O 2s"], [31.5, 65.9, 2, "68% O 2s"], [279.7, 435.5, 2, "99% C 1s", "DFT's"], [522.7, 793.8, 6, "100% O 1s", "DFT's"]], "BEB_cross_section_Å²": {"12 eV": 0.0633, "15 eV": 0.946, "20 eV": 3.44, "30 eV": 7.3, "50 eV": 10.8, "70 eV": 11.9, "100 eV": 11.9, "200 eV": 9.85, "500 eV": 5.98, "1000 eV": 3.67}, "its_peak": {"eV": 84, "Å²": 12.0}, "BEB_rate_coefficient_for_Maxwellian_electrons_m³_per_s": {"kT = 2 eV": 1.3e-16, "kT = 3 eV": 1.5e-15, "kT = 5 eV": 1.2e-14, "kT = 10 eV": 7.1e-14}, "agreement": "Its first level, at 11.31 eV, is 3% above ωB97M-V's vertical ionisation energy. Its peak is 14% above that on Hartree–Fock's levels, and its rate at kT = 3 eV is 42% above theirs."}, "in_ωB97M-V": {"dipole_moment_D": 0.28, "mean_polarisability_Å³": 8.07}, "atoms_in_ωB97X-D3(BJ)_Å": "Ge 0.000 0.000 0.000; C 0.135 -0.726 -1.772; H -0.788 -1.248 -2.025; H 0.301 0.080 -2.487; H 0.969 -1.427 -1.818; O 1.565 0.609 0.574; H 1.496 1.512 0.896; O -1.150 1.350 0.063; H -1.792 1.234 0.769; O -0.552 -1.220 1.165; H 0.024 -1.258 1.934", "run_times": ["ωB97X-D3(BJ) relaxations of a neutral species, with its vibrations, and its single points in four functionals and with spin–orbit coupling, and its ions at that structure, its Hartree–Fock orbitals and its dipole in small fields, in PySCF (11 atoms): 636 s on 4 vCPUs (AMD EPYC).", "ωB97X-D3(BJ) single points of a neutral and its cation, with the neutral's Hartree–Fock orbitals and G0W0 levels, in PySCF (11 atoms): 43 s on 4 vCPUs (Intel Xeon)."]}